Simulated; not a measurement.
{"formula": "Sc3SnB", "space_group": "Pm-3m", "property": "surface energy and work function", "of": {"face": "(1 1 1)", "termination": "half a plane of B, with Sc3Sn at 1.34 Å beneath it as cut"}, "method": {"name": "r²SCAN on a slab", "program": "dft", "known_error": "In our r²SCAN tests, work functions were 0.2 eV too low on average and up to 0.7 (37 faces of 16 crystals), and five elements' mean surface energies within 21% of measurement; compounds' are untested."}, "notes": ["The surface stress is rough: in our test on one face of a metal, it went from 0.8 to 1.9 N/m with the mesh and the thickness.", "The cut leaves half of one plane on each side, and a face that ends in a whole plane can have very different values.", "The cut breaks 16.0 Sc–Sc (3.29 Å), 16.0 Sc–Sn (3.29 Å) and 8.0 Sc–B (2.32 Å) bonds per nm², for the two new faces together.", "The slab is bare and stoichiometric. A learned potential (PET-OMat) chose its cut and starting positions, from which r²SCAN relaxed it. A reconstruction may have been missed, and no other thickness was tried.", "The values leave out spin–orbit coupling."], "caution": "The crystal's structure or ground state is in some doubt; see the notes after the results.", "structure": {"cell": {"a": 4.647}, "sites": [["Sc", "3c", 0, 0.5, 0.5], ["Sn", "1a", 0, 0, 0], ["B", "1b", 0.5, 0.5, 0.5]], "relaxed_in": "r²SCAN", "starting_structure": "a measured one from the Crystallography Open Database", "slab": {"atoms": 60, "thickness_A": 16.1, "surface_cell": {"a": 6.57, "b": 11.38, "gamma": 90.0}}}, "values": {"surface_energy_J_per_m2": 1.92, "work_function_eV": 4.16, "tensile_surface_stress_averaged_over_directions_N_per_m": 0.8, "outer_atoms_move_out_from_slab_middle_A": {"B": -0.07}}, "ground_state": {"method": "r²SCAN", "program": "dft", "energy_above_hull_meV_per_atom": 0, "magnetic_order": "none"}, "notes_on_the_results": {"notes": ["Another cut of this face gives 1.96 J/m², as the mean of its two sides.", "The remaining notes are on the crystal's structure and ground state.", "Its volume ends 5% larger than in the measured structure from which it began, which is beyond the usual error."]}, "run_times": {"this_property": ["The learned potential PET-OMat, first guess at the structure, which DFT may not use (5 atoms): 7 s on 4 vCPUs (AMD EPYC).", "The learned potential PET-OMat, screening and relaxations of candidate slabs, 3 runs (at most 112 atoms): from 35 s (1 face) to 2.0 min (7 faces) on 16 vCPUs, summing to 3.2 min.", "r²SCAN relaxation in a fixed cell, 4 runs (cell with vacuum): from 13 s (15 atoms, 64 k-points, 5 steps) to 85 s (60 atoms, 24 k-points, 6 steps) on 16 vCPUs (AMD EPYC), summing to 3.2 min.", "r²SCAN single point, 4 runs: from 13 s (5 atoms, 2,016 k-points) to 29 s (15 atoms, 144 k-points, cell with vacuum) on 4 vCPUs (AMD EPYC), summing to 93 s.", "r²SCAN single point, 4 runs: from 26 s (10 atoms, 1,125 k-points) to 67 s (60 atoms, 45 k-points, cell with vacuum) on 16 vCPUs (AMD EPYC), summing to 2.9 min.", "Together these used 2.6 vCPU-hours.", "These runs were for 4 cuts of its faces together."]}}